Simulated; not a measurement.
{"title": "Sc in place of Al, by its depth in H-covered AlN(0001)", "sort": "surface segregation", "process": "epitaxy on AlN from the vapour, or its doping, pretreatment or contamination", "equation": "Sc (deep) + Al (shallow) → Sc (shallow) + Al (deep)", "surface": "H-covered AlN(0001): the face that ends in Al. Three top atoms in four bear H.", "series": [{"series": "surface segregation, as the dopant changes (its sublattice: cation sites; crystal: AlN; face: (0001); cover: H; with one top atom in four uncovered)", "what_changes": "the dopant", "here": "Sc"}, {"series": "surface segregation, as the crystal changes (dopant: Sc; its sublattice: cation sites; face: (0001); cover: H; with one top atom in four uncovered)", "what_changes": "the crystal", "here": "AlN"}, {"series": "surface segregation, as the face changes (dopant: Sc; its sublattice: cation sites; crystal: AlN; cover: H)", "what_changes": "the face", "here": "(0001), with one top atom in four uncovered"}], "method": {"slab": "The slab has 10 atomic layers, and was built at the bulk's r²SCAN+rVV10 lattice constants. Its lowest two layers are held, as is the underside's ending of H on three dangling bonds in four and BF₃ on the fourth. The top's reconstruction and cover were chosen, and weren't tested against others. The dopant was relaxed from the lattice's sites. No other form, such as an interstitial, was searched for. For this record DFT relaxed all but the 45 held atoms of the slab's 150 (Al₅₉ScB₃N₆₀H₁₈F₉), in a periodic cell of 10.75 by 10.75 Å at 120° (1.00 nm²) that is 27.5 Å high.", "dft": "Plane-wave PAW DFT in our DFT code, with a cutoff of 570 eV (around which the plane waves fade out), a 2×2 mesh of k-points shifted from Γ by 0.5 and 0.5 of a step, Gaussian smearing of 0.02 eV and a dipole correction. Structures were converged on r²SCAN+rVV10's own forces, to 0.03 eV/Å unless a doubt says otherwise, by our optimiser, in which a learned potential only chooses the next point. Each energy is then a single point with a search for lower electronic states, magnetic ones included. The values in HSE06-D3(BJ), rev-vdW-DF2, RPBE and ωB97M-V are such single points on r²SCAN+rVV10's structures, and not those methods' own minima or saddles. RPBE has no dispersion term, so can put a state that dispersion binds, as it does a large adsorbed molecule, far too high. The values on a finer k-mesh are single points on the same structures. VASP 6.6.1 repeated r²SCAN+rVV10's single points, with its own PAW datasets and a cutoff of 600 eV.", "search": "Each slab was relaxed by DFT from the built lattice, with no search for rebuilt forms, so a lower form may exist."}, "known_errors": ["This sort of step missed our check against measurements. Against 6 measured segregation enthalpies on Si(001) and Ge(001), r²SCAN+rVV10 was off by 0.29 eV on average (53% of their mean size), and too low in 4. On the same structures the error was 0.30 eV (53%) in HSE06-D3(BJ), 0.26 eV (47%) in rev-vdW-DF2, 0.28 eV (51%) in RPBE. Of 9 differences over 0.3 eV between those cases, r²SCAN+rVV10 had the right sign in 8, and was off by 0.39 eV (72%) on average. The references are all one laboratory's, from growth that may not have reached equilibrium, and no compound was checked.", "On our structures, mostly of non-metals, VASP's single points repeated 133 of r²SCAN+rVV10's barriers to 0.008 eV on average (1% of their mean size), and 159 reaction energies to 0.012 eV (1%). A finer k-mesh moved such values by under 0.01 eV on average (under 1%), and by 0.17 eV at most.", "Segregation energies can depend more on the k-mesh than that average, where the dopant gives a carrier. A dopant can also give its carrier to the surface's own states, and its energy then needn't have levelled off by the deep reference's layer.", "Energies are electronic ones, extrapolated to no smearing, with no zero-point, thermal or entropy terms and no spin–orbit coupling. They hold for this slab and coverage, and the slab's size wasn't varied for this case."], "doubts": ["Some of these results are doubtful; see the notes after them."], "values": [{"quantity": "segregation energy to the top atomic layer (a covered site)"}, {"quantity": "segregation energy to the top atomic layer (a threefold site)"}, {"quantity": "segregation energy to the third atomic layer", "definition": "As for the value before, at this site.", "eV": {"r²SCAN+rVV10": 0.1, "HSE06-D3(BJ)": 0.15, "rev-vdW-DF2": 0.08, "RPBE": 0.09, "ωB97M-V": 0.09, "r²SCAN+rVV10 on a finer k-mesh": 0.1, "r²SCAN+rVV10 in VASP": 0.11}, "agreement": "The slab's 4 methods with dispersion agree on the sign, and span 0.07 eV. RPBE, without dispersion, has the same sign as r²SCAN+rVV10."}], "states": {"about": "All of these are r²SCAN+rVV10's, unless a key names another method. An atom's number is its place in the cell, and a bonded neighbour is any atom within about 1.3 times the sum of the covalent radii, which at a saddle can be a mere contact. A slab's gap and edges are those of the whole thin slab at its k-points, surface states and underside included, so they aren't the material's own. Those points omit Γ, so they can overstate even the slab's gap, and serve only to compare states. The dipole is the whole cell's, and is positive where its positive end is on top.", "each": [{"state": "Sc in the top atomic layer (a covered site)", "formula": "Al₅₉ScB₃N₆₀H₁₈F₉", "forms_relaxed_by_dft": 1, "bonded_neighbours_Å": {"Sc6": "N20 2.05, N17 2.07, N16 2.16"}, "bader_charges_e": {"Sc6": 1.96}, "gap_eV": {"r²SCAN+rVV10": 4.08, "HSE06-D3(BJ)": 4.97}, "band_edges_from_the_vacuum_eV": {"r²SCAN+rVV10": {"highest_filled": -7.7, "lowest_empty": -3.62}, "HSE06-D3(BJ)": {"highest_filled": -8.18, "lowest_empty": -3.21}}, "dipole_e_Å": -0.11, "positions_Å": "Sc6 3.54 3.25 18.98; N16 4.47 1.55 18.01; N17 1.77 3.16 17.91; N20 4.51 4.67 17.86"}, {"state": "Sc in the top atomic layer (a threefold site)", "formula": "Al₅₉ScB₃N₆₀H₁₈F₉", "forms_relaxed_by_dft": 1, "bonded_neighbours_Å": {"Sc1": "N23 2.07, N13 2.07, N16 2.07"}, "bader_charges_e": {"Sc1": 1.94}, "gap_eV": {"r²SCAN+rVV10": 4.08, "HSE06-D3(BJ)": 4.94}, "band_edges_from_the_vacuum_eV": {"r²SCAN+rVV10": {"highest_filled": -7.76, "lowest_empty": -3.68}, "HSE06-D3(BJ)": {"highest_filled": -8.24, "lowest_empty": -3.3}}, "dipole_e_Å": -0.18, "positions_Å": "Sc1 3.58 0.00 18.94; N13 1.77 0.00 17.95; N16 4.49 1.57 17.95; N23 4.49 -1.57 17.95"}, {"state": "Sc in the third atomic layer", "formula": "Al₅₉ScB₃N₆₀H₁₈F₉", "forms_relaxed_by_dft": 2, "bonded_neighbours_Å": {"Sc28": "N42 2.04, N40 2.04, N37 2.06, N16 2.10"}, "bader_charges_e": {"Sc28": 1.88}, "gap_eV": {"r²SCAN+rVV10": 3.8, "HSE06-D3(BJ)": 4.61}, "band_edges_from_the_vacuum_eV": {"r²SCAN+rVV10": {"highest_filled": -8.04, "lowest_empty": -4.24}, "HSE06-D3(BJ)": {"highest_filled": -8.54, "lowest_empty": -3.93}}, "dipole_e_Å": -0.42, "positions_Å": "N16 4.47 1.53 18.24; Sc28 4.50 1.59 16.14; N37 3.53 -0.10 15.47; N40 6.41 1.55 15.42; N42 3.51 3.22 15.42"}, {"state": "Sc in the fifth atomic layer", "formula": "Al₅₉ScB₃N₆₀H₁₈F₉", "forms_relaxed_by_dft": 2, "bonded_neighbours_Å": {"Sc49": "N71 2.05, N64 2.05, N61 2.05, N37 2.10"}, "bader_charges_e": {"Sc49": 1.89}, "gap_eV": {"r²SCAN+rVV10": 3.93, "HSE06-D3(BJ)": 4.72}, "band_edges_from_the_vacuum_eV": {"r²SCAN+rVV10": {"highest_filled": -8.13, "lowest_empty": -4.2}, "HSE06-D3(BJ)": {"highest_filled": -8.63, "lowest_empty": -3.91}}, "dipole_e_Å": -0.53, "positions_Å": "N37 3.58 0.00 15.75; Sc49 3.58 0.00 13.65; N61 1.66 0.00 12.93; N64 4.54 1.66 12.94; N71 4.54 -1.66 12.94"}]}, "notes_on_the_results": {"doubts": ["As DFT relaxed the state “Sc in the top atomic layer (a covered site)”, Al10–H149 formed.", "As DFT relaxed the state “Sc in the fifth atomic layer”, Al1–N37 formed.", "The slab is bonded otherwise in the state “Sc in the top atomic layer (a covered site)” than in “Sc in the fifth atomic layer” (Al10–H149 formed, and Al1–N37 parted), so the energy between them includes that rebuilding.", "The slab is bonded otherwise in the state “Sc in the top atomic layer (a threefold site)” than in “Sc in the fifth atomic layer” (Sc1–N37 parted), so the energy between them includes that rebuilding.", "The slab is bonded otherwise in the state “Sc in the third atomic layer” than in “Sc in the fifth atomic layer” (Al1–N37 parted), so the energy between them includes that rebuilding."]}, "run_times": ["r²SCAN+rVV10 relaxation in our DFT code, with the learned potential PET-MAD choosing the steps, 6 runs (150 atoms): 68 to 224 s each on 16 vCPUs (AMD EPYC).", "r²SCAN+rVV10 single point in our DFT code, with a search for lower electronic states, 10 runs (150 atoms): 131 to 367 s each on 16 vCPUs (AMD EPYC, AMD EPYC 9755, Intel Xeon).", "rev-vdW-DF2 single point in our DFT code, with a search for lower electronic states, 4 runs (150 atoms): 100 to 158 s each on 16 vCPUs (AMD EPYC, Intel Xeon).", "RPBE single point in our DFT code, with a search for lower electronic states, 4 runs (150 atoms): 65 to 94 s each on 16 vCPUs (AMD EPYC, Intel Xeon).", "HSE06-D3(BJ) single point in our DFT code, with a search for lower electronic states, 4 runs (150 atoms): 463 to 911 s each on 16 vCPUs (AMD EPYC, AMD EPYC 9755, Intel Xeon 6975P-C).", "ωB97M-V single point in our DFT code, with a search for lower electronic states, 4 runs (150 atoms): 1,531 to 2,825 s each on 16 vCPUs (AMD EPYC, AMD EPYC 9755)."]}